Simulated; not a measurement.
{"formula": "K2CaVCl6", "space_group": "Fm-3m", "property": "altermagnetism and spin splitting", "method": {"name": "r²SCAN+U+rVV10 (U = 1 eV on V)", "program": "dft", "known_error": "Its classing of a given order agreed with a second analysis for all 137 antiferromagnets in our tests, so it is as sure as the calculated order and structure."}, "notes": ["The remaining notes are on the crystal's structure and ground state.", "In our tests on five chlorides and bromides, the gap in r²SCAN with a U was up to 1.5 eV too narrow.", "r²SCAN+U+rVV10 can choose the wrong magnetic order, or give one to a crystal that really has none."], "structure": {"cell": {"a": 10.229}, "sites": [["K", "8c", 0.25, 0.25, 0.25], ["Ca", "4a", 0, 0, 0], ["V", "4b", 0.5, 0.5, 0.5], ["Cl", "24e", 0.259, 0, 0]], "relaxed_in": "r²SCAN+U+rVV10 (U = 1 eV on V)", "starting_structure": "a calculated one from the Alexandria database"}, "values": {"is_altermagnet": false, "largest_spin_moment_within_a_sphere_μB": 2.47}, "ground_state": {"method": "r²SCAN+U+rVV10", "program": "dft", "energy_above_hull_meV_per_atom": 47, "magnetic_order": "antiferromagnetic"}, "notes_on_the_results": {"notes": ["In the calculated order, spins are opposed in 2/3 of the V–V pairs at 7.23 Å and in none at 10.23 Å. The real crystal's pattern can be another.", "It isn't an altermagnet, since a translation takes one spin's atoms to the other's, which makes the two spins' bands the same at every k-point. None of the orders that were searched is one."]}}